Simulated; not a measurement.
{"formula": "NaCdAs", "space_group": "Pnma", "property": "point defect", "of": {"defect": "Na on Cd's site"}, "method": {"name": "r²SCAN supercell at one k-point, searched from several starting structures in PBEsol, corrected for its size, and set against HSE06's band edges", "program": "VASP 6.6.1, with our DFT code for the band edges and the permittivity, and pydefect 0.10.1 for the correction", "known_error": "This sort of defect wasn't checked systematically, but donors' levels deeper than 0.1 eV were 0.4 eV from measured ones on average, and anion vacancies' 0.6 eV; formation energies were 0.5 eV off for Schottky and Frenkel pairs, nearly all in halides, and a like calculation of neutral oxygen vacancies was 0.8 eV off; those tests had no host whose gap r²SCAN closes."}, "notes": ["Charges from +1 to −1 were calculated, in a supercell of 48 atoms whose images lie 11.1 Å apart. There, at one mean-value k-point, away from Γ, VASP relaxed eight defect structures with PBEsol, and then, with r²SCAN, the best at each charge that the defect held. A relaxation stops, often at its first step in the second functional, once it is predicted to gain under 4 meV more in the first or 8 meV in the second, and that gain is counted. One that runs out of steps may have up to 50 meV left. The size correction (after Kumagai and Oba) uses a static permittivity of 22, from our DFT code's perturbation theory with r²SCAN. That functional gives this crystal a direct gap of only 0.09 eV, so the permittivity is a rough one, from a coarse k-mesh that avoids the points of high symmetry.", "Aligned by the mean electrostatic potential, HSE06's valence-band top lies 0.16 eV below r²SCAN's, and its conduction-band bottom 0.01 eV below r²SCAN's, whose gap is 0.08 eV with the supercell's settings. Unless it is said below, a deep level stays put while those edges move, so its depth changes by that edge's shift.", "Only the nearest neighbours are listed, so longer bonds may be left out."], "caution": "The crystal's structure or ground state is in some doubt; see the notes after the results.", "values": {"host_band_gap_eV": 0.23, "stable_charges": [0, -1], "transition_levels": [{"charges": "0/-1", "above_valence_band_eV": 0.02, "below_conduction_band_eV": 0.22, "kind": "shallow acceptor"}], "formation_energy_with_fermi_level_at_valence_band_top_eV": {"0": 0.22, "-1": 0.24}, "formation_energy_with_fermi_level_in_mid_gap_eV": 0.12, "growth_for_these_energies": {"favours_the_defect": "most", "chemical_potentials_from_elements_at_0_K_eV": {"Na": -0.58, "Cd": -0.48}, "in_equilibrium_with": ["solid Na₅As₄ from the Materials Project", "solid Na₃As from the Materials Project"]}, "opposite_growth": {"chemical_potentials_from_elements_at_0_K_eV": {"Na": -1.03, "Cd": 0.0}, "in_equilibrium_with": ["elemental Cd", "solid NaCd₄As₃ from the Materials Project"], "adds_to_formation_energy_eV": 0.93}}, "structure": {"cell": {"a": 7.549, "b": 4.461, "c": 8.071}, "sites": [["Na", "4c", 0.018, 0.25, 0.1741], ["Cd", "4c", 0.1507, 0.25, 0.5749], ["As", "4c", 0.2782, 0.25, 0.8912]], "relaxed_in": "r²SCAN", "starting_structure": "a measured one from the Crystallography Open Database"}, "ground_state": {"method": "r²SCAN", "program": "our DFT code", "energy_above_hull_meV_per_atom": 0, "magnetic_order": "none"}, "notes_on_the_results": {"notes": ["The level (0/−1) is shallow: no deeper state of its hole was found by a search that began in PBEsol, and a hydrogen-like model with a calculated band mass of 0.67 free-electron masses binds it by roughly 0.019 eV.", "At a charge of −1, it has 4 As at 2.81 to 2.93 Å, 3 Na at 3.25 to 3.37 Å and 2 Cd at 3.29 to 3.32 Å, where Cd had 4 As at 2.73 to 2.82 Å, 3 Na at 3.27 to 3.39 Å and 2 Cd at 3.41 Å.", "The remaining notes are on the crystal's structure and ground state.", "Learned potentials relaxed some other structures of this formula and put them higher, and DFT didn't calculate them, so one may still be lower.", "In r²SCAN, a gap as narrow as this crystal's is often half the real one, or less."]}, "run_times": {"this_property": ["Our DFT code, r²SCAN single point (12 atoms, 45 k-points): 13 s on 4 vCPUs (AMD EPYC).", "Our DFT code, HSE06 single point (12 atoms, 54 k-points): 41 s on 16 vCPUs (AMD EPYC).", "Our DFT code, HSE06 single point with band energies, 2 runs (12 atoms, 54 k-points, bands at 4 k-points): 80 to 98 s each on 16 vCPUs (AMD EPYC).", "Our DFT code, r²SCAN single point with band energies (12 atoms, 72 k-points, bands at 4 k-points): 19 s on 4 vCPUs (Intel Xeon).", "Our DFT code, r²SCAN DFPT permittivity and Born charges with their ground state (12 atoms, 45 k-points): 3.4 min on 16 vCPUs (AMD EPYC).", "Our DFT code, r²SCAN DFPT Γ-point phonons with their ground state (12 atoms, 45 k-points): 11 min on 16 vCPUs (AMD EPYC).", "pydefect, finite-size charge corrections, 7 runs: 2 s each on 4 vCPUs, summing to 14 s.", "Its runs, timed or not, include those on the perfect crystal, and any on an element, but not those behind its hull of competing phases."]}}